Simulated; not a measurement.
{"formula": "Ba8Sb5H", "space_group": "I-4", "property": "electric field gradients and quadrupole couplings", "method": {"name": "r²SCAN+rVV10", "program": "dft", "known_error": "In our tests on 74 crystals, 83 quadrupole couplings of various elements lay typically 10% from the measured ones, and within 25% four times in five, though small ones can be far off."}, "notes": ["The gradients are for atoms at rest. Vzz is the tensor's principal value of largest size. A coupling is the size of eQVzz/h, for the isotope's tabulated quadrupole moment Q (Stone, IAEA, INDC(NDS)-0833, 2021). A site's number counts its element's sites in the structure's order.", "Spin–orbit coupling is left out, which can move the gradients at and beside Sb. In our tests it moved some heavy elements' by next to nothing, and Bi's in Bi₂Se₃ by over half.", "Our tests had no ²H.", "The remaining notes are on the crystal's structure and ground state.", "The gap in r²SCAN+rVV10 is typically 20 to 30% too narrow, by our tests.", "With spin–orbit coupling a gap in r²SCAN+rVV10 is usually too narrow, so it needn't be nearer the real one than the gap without."], "caution": "Some of these results are doubtful; see the notes after them.", "structure": {"cell": {"a": 10.345, "c": 10.455}, "sites": [["Ba", "8g", 0.0716, 0.1796, 0.3], ["Ba", "8g", 0.0747, 0.3176, 0.9348], ["Sb", "2a", 0, 0, 0], ["Sb", "8g", 0.1274, 0.2482, 0.6201], ["H", "2c", 0, 0.5, 0.25]], "relaxed_in": "r²SCAN+rVV10", "starting_structure": "a calculated one from the Alexandria database"}, "values": {"sites": {"Ba1": {"Vzz_1e21_V_per_m2": 10.6, "asymmetry": 0.68, "isotope": "137Ba", "quadrupole_coupling_size_MHz": 60.6, "highest_NQR_line_MHz": 32.6}, "Ba2": {"Vzz_1e21_V_per_m2": 9.88, "asymmetry": 0.36, "isotope": "137Ba", "quadrupole_coupling_size_MHz": 56.4, "highest_NQR_line_MHz": 28.8}, "Sb1": {"Vzz_1e21_V_per_m2": 6.74, "asymmetry": 0.0, "Vzz_axis": "along c", "isotope": "121Sb", "quadrupole_coupling_size_MHz": 88.6, "highest_NQR_line_MHz": 26.6}, "Sb2": {"Vzz_1e21_V_per_m2": -5.74, "asymmetry": 0.86, "Vzz_axis": "at 38° to its shortest bond (to Ba)", "isotope": "121Sb", "quadrupole_coupling_size_MHz": 75.3, "highest_NQR_line_MHz": 20.4}, "H": {"Vzz_1e21_V_per_m2": -0.029, "asymmetry": 0.0, "isotope": "2H", "quadrupole_coupling_size_MHz": 0.002, "highest_NQR_line_MHz": 0.0015}}}, "ground_state": {"method": "r²SCAN+rVV10", "program": "dft", "energy_above_hull_meV_per_atom": 46, "magnetic_order": "none"}, "notes_on_the_results": {"notes": ["By Löwdin's projections, Sb1's p orbital along the axis of Vzz holds 1.30 electrons, and the two across it 1.33 each on average; Sb2's p orbital along the axis of Vzz holds 1.34 electrons, and the two across it 1.32 each on average. These counts move charge from anions to cations, so they compare only between sites with like neighbours, and to about 0.03 electron. In our tests an imbalance of under 0.2 electron followed the gradient poorly.", "Where the asymmetry is near 1, Vzz's sign and axis say little."]}, "run_times": {"this_property": ["r²SCAN+rVV10 single point with electric field gradients (14 atoms, 72 k-points): 82 s on 4 vCPUs (Intel Xeon).", "r²SCAN+rVV10 single point (14 atoms, 72 k-points): 82 s on 4 vCPUs (Intel Xeon).", "Together these used 11 vCPU-minutes."]}}